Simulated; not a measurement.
{"formula": "Be2Si2As3P", "space_group": "C2", "property": "effective masses", "method": {"name": "r²SCAN without spin–orbit coupling or phonons, as the bare bands' conductivity masses, averaged over each edge's carriers at 300 K", "program": "The DFT code and BoltzTraP2 26.3.1", "known_error": "In our tests against HSE06 with spin–orbit coupling, r²SCAN's mean masses were 8% off for the electrons of 12 semiconductors and 13% off for the holes of nine, which were mostly too light."}, "notes": ["A carrier's mass is the harmonic mean over directions.", "The distance to the next band is the least at one k-point, among the states within 0.1 eV of the edge.", "Coordinates of k are in the reciprocal axes of the conventional cell.", "The remaining notes are on the crystal's structure and ground state.", "The gap in r²SCAN is typically 20 to 30% too narrow, by our tests."], "caution": "Some of these results are doubtful; see the notes after them.", "structure": {"cell": {"a": 11.766, "b": 5.283, "c": 5.275, "beta": 116.52}, "sites": [["Be", "4c", 0.1219, 0, 0.8638], ["Si", "4c", 0.1232, 0.5137, 0.379], ["As", "2a", 0, 0.242, 0], ["As", "4c", 0.25, 0.2576, 0.7682], ["P", "2b", 0, 0.7696, 0.5]], "relaxed_in": "r²SCAN", "starting_structure": "a calculated one from the Open Quantum Materials Database"}, "values": {"electron_mass_mₑ": 0.44, "electron_masses_by_direction_mₑ": {"at 6° from the normal to the bc plane": 0.26, "at 6° from c": 0.55, "along b": 0.8}, "electron_density_of_states_mass_mₑ": 0.55, "effective_density_of_conduction_states_at_300_K_per_cm3": 1e+19, "conduction_bottom_at": "zone-boundary point k = (1, 0, 0)", "distance_to_the_next_conduction_band_eV": 0.12, "hole_mass_mₑ": 0.37, "hole_masses_by_direction_mₑ": {"at 19° from a": 0.27, "along b": 0.38, "at 19° from the normal to the ab plane": 0.59}, "hole_density_of_states_mass_mₑ": 0.92, "effective_density_of_valence_states_at_300_K_per_cm3": 2.2e+19, "valence_top_at": "Γ", "distance_to_the_next_valence_band_eV": 0.0}, "ground_state": {"method": "r²SCAN", "program": "dft", "energy_above_hull_meV_per_atom": 4, "magnetic_order": "none"}, "notes_on_the_results": {"notes": ["A check of the slopes at some points suggests that the interpolation makes the holes about 7% too light."]}, "run_times": {"this_property": ["r²SCAN single point with band energies (8 atoms, 60 k-points, bands at 104 k-points): 9 s on 4 vCPUs (AMD EPYC).", "r²SCAN single point with band energies, 4 runs (8 atoms, 60 k-points): from 8 s (bands at 320 k-points) to 41 s (bands at 293 k-points) on 16 vCPUs, summing to 84 s.", "BoltzTraP2, band interpolation and Boltzmann transport (8 atoms, 7 bands, 621 irreducible k-points): 7 s on 4 vCPUs (Intel Xeon).", "Together these used 23 vCPU-minutes."]}}